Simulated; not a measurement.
{"material": "GaN with Sc on 41.7% of the cation sites, as a (0001) film at +3% biaxial strain", "series": ["GaN with n Sc on cation sites, in a cell of 48 formula units, as a film at +3% strain: the number n changes", "GaN with 20 Sc on cation sites, in a cell of 48 formula units, as a film: the strain changes"], "method": "Plane-wave PAW DFT in our DFT code, with static nuclei, in a neutral periodic cell of 48 formula units, Ga28Sc20N48. Structures were searched with the learned potential PET-MAD, which also proposed the steps, and relaxed on r²SCAN+rVV10's forces at the k-point (¼, ¼, ¼). Values in r²SCAN, PBEsol and LDA are each relaxed again in that functional, on its own lattice, and HSE06's are single points on the r²SCAN+rVV10 structures. Energies, gaps and charges are taken on four k-points that include Γ, after a search for lower electronic states, which also tries spin in the main method, and in the others if the gap is narrow. A gap is between the last filled and the first empty level there, a defect's included. The smooth cutoff is centred at 570 eV, or 510 eV in HSE06. The film is a bulk cell with no surfaces, whose plane is held at this strain from the same composition's stress-free wurtzite phase (positive is tensile). Its height is free. The cations are in one fixed quasi-random arrangement. Coordinations are Hoppe's effective ones, with their weighted bond lengths. The dopants' and vacancies' sites aren't searched again in the reversed state, so it can differ in energy. Uniform reversal is a climbing elastic band on which the columns of atoms along c are held in step. The atoms are otherwise free. A barrier is its top over the starting state. That top wasn't tested for a second unstable direction, so a lower way may lie beside it. The polarisation is half the charge that a reversal moves along c, by Berry phases. Those phases, and the images' and the reversed state's energies, are at (¼, ¼, ¼). The steepest slope is the field along c at which the band's own path would run downhill throughout. Nothing is relaxed in a field, so it only estimates the intrinsic coercive field. Real films switch by nuclei and moving walls, at lower fields. The free path holds no atoms, and its barrier depends on the cell's size. It was searched with PET-MAD, on which its way between the saddles rests. The other methods have only the saddle that is highest in the main one.", "known_errors": ["The checks against measurements give mean differences, for r²SCAN+rVV10 unless another method is named. Our marks were set beforehand. A value's is in brackets, and changes between compositions or stresses have to be within 50% of their size, with 80% going the right way.", "The polarisation, against the remanent one of AlScN, AlBN, AlYN, AlGdN, GaScN and ZnMgO films: 7% off on 15 values (mark 10%); the changes are 37% off; 6 of 6 go the right way. This met our marks.", "The steepest slope of a uniform reversal's energy against its polarisation, in stress-free cells, against alloy films' coercive fields: 4.0 times as large on 9 values (mark 50%). This missed our marks. In clamped AlScN it's 6 times. Films switch by nuclei and moving walls.", "That slope's relative changes, against those of coercive fields: the changes are 39% off; 12 of 14 go the right way. This met our marks.", "Barriers have no measured values. Other dopants weren't checked, nor the effects of vacancies.", "VASP's r²SCAN+rVV10 differs by 1% on 6 barriers (of 228 meV per formula unit on average).", "In undoped crystals, on 24 barriers (of 409 meV per formula unit on average), the differences from the RPA are 3% for r²SCAN+rVV10, 4% for r²SCAN, 8% for PBEsol, 4% for LDA and 2% for HSE06.", "The free path is searched twice, the second time harder, and the lower sound one is kept. ", "Our DFT code warns that the Berry phases' mesh is coarse, but 2×2×4 k-points changed 7 polarisations by 0.2% at most.", "Another quasi-random arrangement of the dopants changed 12 uniform barriers by 4% on average, and 19 meV per formula unit at most."], "starting_state": {"r²SCAN+rVV10": {"a_A": 3.433, "c_A": 4.954, "c_over_a": 1.443, "mean_u": 0.4107, "least_and_most_buckling_of_a_column_A": [0.29, 0.54], "volume_per_cation_site_A3": 25.28, "by_element": {"Ga": {"coordination": 4.0, "bond_A": 1.983, "bader_charge_e": 1.63}, "Sc": {"coordination": 4.0, "bond_A": 2.107, "bader_charge_e": 1.9}, "N": {"coordination": 3.9, "bond_A": 2.026, "bader_charge_e": -1.74}}, "mean_stress_in_the_plane_GPa": 6.4}, "gap_eV": {"r²SCAN+rVV10": 2.5, "HSE06": 3.27}}, "uniform_reversal": {"by the layered hexagonal structure": {"motion": "Each buckled layer flattens, and buckles the other way.", "barrier_meV_per_formula_unit": {"r²SCAN+rVV10": 117.1, "r²SCAN": 127.9, "PBEsol": 103.2, "LDA": 100.3, "HSE06": 127.6}, "polarisation_uC_per_cm2": {"r²SCAN+rVV10": 90.0, "r²SCAN": 92.1, "PBEsol": 90.0, "LDA": 89.3}, "steepest_slope_as_a_field_there_and_back_MV_per_cm": {"r²SCAN+rVV10": [12.4, 12.5], "r²SCAN": [12.9, 13.0], "PBEsol": [11.0, 11.1], "LDA": [11.1, 11.3]}, "reversed_state's_energy_meV_per_formula_unit": {"r²SCAN+rVV10": -1.3, "r²SCAN": -1.2, "PBEsol": -1.2, "LDA": -1.5}, "r²SCAN+rVV10": {"anions'_mean_travel_against_the_cations_A": 0.883, "effective_charge_of_an_anion_over_that_travel_e": -3.22, "images": {"charge_switched_uC_per_cm2": [0.0, 7.5, 17.0, 29.6, 46.1, 66.5, 89.8, 113.8, 134.1, 150.6, 163.1, 172.6, 180.1], "energy_meV_per_formula_unit": [0.0, 5.5, 21.3, 45.7, 75.9, 104.2, 116.7, 103.6, 74.9, 44.6, 20.1, 4.3, -1.3], "largest_force_left_eV_per_A": 0.03}}, "top": {"r²SCAN+rVV10": {"a_A": 3.433, "c_A": 4.596, "c_over_a": 1.339, "mean_u": 0.4997, "least_and_most_buckling_of_a_column_A": [0.0, 0.01], "volume_per_cation_site_A3": 23.46, "by_element": {"Ga": {"coordination": 3.8, "bond_A": 1.97, "bader_charge_e": 1.67}, "Sc": {"coordination": 4.6, "bond_A": 2.107, "bader_charge_e": 1.89}, "N": {"coordination": 4.0, "bond_A": 2.023, "bader_charge_e": -1.76}}, "mean_stress_in_the_plane_GPa": -6.0}, "gap_eV": {"r²SCAN+rVV10": 2.08, "HSE06": 2.89}}}}, "lowest_free_path_found": {"search": "PET-MAD relaxed 10 paths, towards 1 reversed state. The one that was kept, by its r²SCAN+rVV10 top, began as the route by the layered hexagonal structure, taken as a moving front. It has 14 high summits in PET-MAD, of which r²SCAN+rVV10 refined 1.", "barrier_meV_per_formula_unit": {"r²SCAN+rVV10": 50.3, "r²SCAN": 51.3, "PBEsol": 46.3, "LDA": 46.2, "HSE06": 51.5}, "r²SCAN+rVV10": {"barrier_eV_per_cell": 2.41, "barrier_over_the_lowest_uniform_one": 0.43, "columns_at_the_top": {"under a fifth of the way": 7, "on their way": 2, "over four fifths of the way": 15}}, "top": {"r²SCAN+rVV10": {"a_A": 3.433, "c_A": 4.88, "c_over_a": 1.421, "mean_u": 0.5292, "least_and_most_buckling_of_a_column_A": [-0.51, 0.45], "volume_per_cation_site_A3": 24.9, "by_element": {"Ga": {"coordination": 3.9, "bond_A": 1.972, "bader_charge_e": 1.64}, "Sc": {"coordination": 4.2, "bond_A": 2.109, "bader_charge_e": 1.9}, "N": {"coordination": 3.9, "bond_A": 2.019, "bader_charge_e": -1.75}}, "mean_stress_in_the_plane_GPa": 2.8}, "gap_eV": {"r²SCAN+rVV10": 2.23, "HSE06": 2.99}}}, "changes": {"from": "GaN with Sc on 41.7% of the cation sites, as a (0001) film at 0% biaxial strain", "the barrier to uniform reversal by the layered hexagonal structure, in meV per formula unit": {"r²SCAN+rVV10": -140.6, "r²SCAN": -138.3, "PBEsol": -137.0, "LDA": -141.8, "HSE06": -140.8, "methods_agree_on_the_sign": "yes"}, "the barrier on the lowest free path found, in meV per formula unit": {"r²SCAN+rVV10": -24.5, "r²SCAN": -19.1, "PBEsol": -23.2, "LDA": -27.8, "HSE06": -16.4, "methods_agree_on_the_sign": "yes"}, "the polarisation that reverses by the layered hexagonal structure, in μC/cm²": {"r²SCAN+rVV10": -21.4, "r²SCAN": -19.8, "PBEsol": -21.7, "LDA": -23.6, "methods_agree_on_the_sign": "yes"}}, "r²SCAN+rVV10_structure_at_the_top_by_the_layered_hexagonal_structure": {"cell_A": [[10.299, 0.0, 0.0], [0.0, 11.892, 0.0], [0.0, 0.0, 9.193]], "fractional_positions": {"Ga": "0.9987 0.0083 0.9741; 0.1615 0.2458 0.9770; 0.9936 0.0021 0.4801; 0.1613 0.2497 0.4787; 0.9932 0.1703 0.7247; 0.1577 0.4155 0.7263; 0.0001 0.6712 0.2225; 0.1632 0.9195 0.2323; 0.9924 0.4993 0.4748; 0.9970 0.6670 0.7283; 0.1619 0.9223 0.7226; 0.3348 0.1660 0.2271; 0.4951 0.4112 0.2301; 0.5055 0.2481 0.4833; 0.5029 0.7459 0.9768; 0.5050 0.9180 0.2282; 0.5060 0.9174 0.7277; 0.8336 0.2509 0.9845; 0.6753 0.0004 0.4807; 0.8335 0.2504 0.4747; 0.6744 0.1650 0.7316; 0.8353 0.4161 0.7267; 0.6653 0.4990 0.9779; 0.8376 0.9115 0.2263; 0.6712 0.4975 0.4781; 0.8342 0.7485 0.4768; 0.6753 0.6680 0.7256; 0.8381 0.9178 0.7276", "Sc": "0.0021 0.1598 0.2315; 0.1618 0.4112 0.2294; 0.9955 0.4973 0.9740; 0.1620 0.7596 0.9760; 0.1554 0.7535 0.4784; 0.3328 0.9973 0.9778; 0.5031 0.2499 0.9781; 0.3358 0.0043 0.4766; 0.3288 0.1706 0.7278; 0.5111 0.4163 0.7249; 0.3322 0.4955 0.9759; 0.3346 0.6694 0.2283; 0.3307 0.4940 0.4798; 0.5094 0.7547 0.4818; 0.3340 0.6703 0.7283; 0.6733 0.9963 0.9747; 0.6680 0.1631 0.2333; 0.8268 0.4181 0.2302; 0.8339 0.7518 0.9731; 0.6670 0.6642 0.2278", "N": "0.9973 0.9903 0.2308; 0.1752 0.2395 0.2337; 0.9957 0.1663 0.4786; 0.1515 0.4132 0.4719; 0.9988 0.0059 0.7234; 0.1512 0.2550 0.7218; 0.9965 0.1699 0.9776; 0.1626 0.4048 0.9843; 0.9959 0.5117 0.2212; 0.1604 0.7565 0.2277; 0.9890 0.6601 0.4815; 0.1564 0.9266 0.4765; 0.9979 0.5008 0.7273; 0.1576 0.7576 0.7261; 0.0011 0.6665 0.9696; 0.1557 0.9294 0.9779; 0.3368 0.0002 0.2282; 0.4927 0.2499 0.2262; 0.3346 0.1781 0.4849; 0.5104 0.4107 0.4857; 0.3342 0.9932 0.7263; 0.5128 0.2428 0.7348; 0.3241 0.1697 0.9687; 0.5072 0.4199 0.9683; 0.3370 0.4947 0.2295; 0.5016 0.7592 0.2359; 0.3318 0.6684 0.4797; 0.5133 0.9269 0.4818; 0.3237 0.4939 0.7260; 0.5137 0.7521 0.7221; 0.3377 0.6705 0.9758; 0.5034 0.9047 0.9738; 0.6730 0.9892 0.2262; 0.8361 0.2498 0.2331; 0.6701 0.1652 0.4778; 0.8329 0.4139 0.4778; 0.6725 0.0012 0.7287; 0.8319 0.2522 0.7254; 0.6773 0.1672 0.9868; 0.8226 0.4120 0.9794; 0.6505 0.4928 0.2311; 0.8407 0.7521 0.2231; 0.6776 0.6605 0.4725; 0.8345 0.9138 0.4829; 0.6816 0.5075 0.7245; 0.8349 0.7527 0.7265; 0.6610 0.6604 0.9807; 0.8475 0.9215 0.9709"}}, "run_times": ["one route's r²SCAN+rVV10 relaxations and elastic bands in our DFT code, with starts and steps from PET-MAD (96 atoms): 3,165 s on 8 vCPUs (Intel Xeon).", "a search for paths with PET-MAD, and its r²SCAN+rVV10 saddles in our DFT code, 2 runs (96 atoms): 3,349 to 8,979 s each on 8 vCPUs (Intel Xeon).", "r²SCAN+rVV10 single points in our DFT code, with a search for lower electronic states and Bader charges (96 atoms): 750 s on 8 vCPUs (Intel Xeon).", "the phases, bands and saddle relaxed again in r²SCAN, in our DFT code, with steps from PET-MAD (96 atoms): 3,233 s on 8 vCPUs (Intel Xeon).", "r²SCAN single points in our DFT code, with a search for lower electronic states (96 atoms): 273 s on 8 vCPUs (AMD EPYC).", "the phases, bands and saddle relaxed again in PBEsol, in our DFT code, with steps from PET-MAD (96 atoms): 473 s on 8 vCPUs (Intel Xeon).", "PBEsol single points in our DFT code, with a search for lower electronic states (96 atoms): 105 s on 8 vCPUs (Intel Xeon).", "the phases, bands and saddle relaxed again in LDA, in our DFT code, with steps from PET-MAD (96 atoms): 730 s on 8 vCPUs (Intel Xeon).", "LDA single points in our DFT code, with a search for lower electronic states (96 atoms): 59 s on 8 vCPUs (AMD EPYC).", "HSE06 single points in our DFT code, with a search for lower electronic states (96 atoms): 1,960 s on 16 vCPUs (Intel Xeon).", "r²SCAN+rVV10 single points in our DFT code, with a search for lower electronic states and Berry phases (96 atoms): 1,296 s on 8 vCPUs (Intel Xeon).", "r²SCAN single points in our DFT code, with a search for lower electronic states and Berry phases (96 atoms): 680 s on 8 vCPUs (Intel Xeon).", "PBEsol single points in our DFT code, with a search for lower electronic states and Berry phases (96 atoms): 207 s on 8 vCPUs (Intel Xeon).", "LDA single points in our DFT code, with a search for lower electronic states and Berry phases (96 atoms): 214 s on 8 vCPUs (Intel Xeon)."]}